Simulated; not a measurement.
{"formula": "Be3Al2Si6O18", "space_group": "P6/mcc", "property": "lattice thermal conductivity", "of": {"temperature_K": 300}, "method": {"name": "the phonons' Boltzmann equation with three-phonon, four-phonon and isotope scattering, and wave-like tunnelling between branches, on forces from r²SCAN", "program": "The DFT code, phono3py 4.13 and FourPhonon 1.3, with our own scripts for the force constants", "known_error": "In our test of r²SCAN near 300 K on 44 crystals that are bonded in three dimensions, it lay typically 13% above single crystals' measured values and 50% above polycrystals', and one in ten was off by a factor of 2."}, "notes": ["The conductivity is a mean over directions, for the perfect lattice as it is at 0 K, whether or not that survives to this temperature.", "The force constants were fitted to the forces in 26 randomly displaced supercells, with Born charges found by perturbation theory with r²SCAN.", "The strongest bonds set the cubic forces' share, which says little of a loosely held atom.", "The carriers' medians are weighted by the heat that each mode carries, and that of the free path needn't be the product of the other two. These medians follow whichever modes still carry the heat, so more scattering can raise them.", "Branches are counted from the lowest at each wavevector.", "The phonons' mesh has 125 wavevectors, and a listed mode's share of the heat is that of all its equivalent wavevectors together. The modes nearest Γ also stand for the longer waves that the mesh misses, so their shares, and those of the lowest frequencies, depend on the mesh.", "Tunnelling between branches is in the conductivity, and is left out of the shares of the heat and of the medians.", "The crystal is taken as perfectly ordered, and any mixing of its elements on one kind of site, as in a solid solution, would usually lower the conductivity, and greatly if their masses differ widely.", "An element's sites are numbered in the order in which the structure lists them.", "Wavevectors q are in the reciprocal axes of the conventional cell.", "The remaining notes are on the crystal's structure and ground state.", "The gap in r²SCAN is typically 20 to 30% too narrow, by our tests."], "values": {"conductivity_W_per_m_K": 16, "conductivity_by_axis_W_per_m_K": {"a": 15, "b": 15, "c": 20}, "isotopically_pure_conductivity_W_per_m_K": 17, "conductivity_in_100_nm_grains_W_per_m_K": 7.5, "conductivity_by_axis_within_one_100_nm_grain_W_per_m_K": {"a": 6.5, "b": 6.5, "c": 9.6}, "frequency_below_which_heat_is_carried_in_100_nm_grains_cm-1": {"50%": 111, "90%": 304}, "percent_of_heat_by_the_lowest_three_branches_in_100_nm_grains": 55, "lattice_thermal_diffusivity_mm2_per_s": 7.8, "isochoric_heat_capacity_MJ_per_m3_K": 2.1, "heat_carriers": {"median_free_path_nm": 140, "median_speed_km_per_s": 5.0, "median_lifetime_ps": 22, "percent_of_heat_capacity_that_carries_half_the_heat": 0.48}, "frequency_below_which_heat_is_carried_cm-1": {"50%": 87, "90%": 235}, "percent_of_heat_by_frequency_cm-1": {"0 to 50": 19, "50 to 100": 47, "100 to 150": 16, "150 to 200": 5, "200 to 250": 4, "250 to 300": 4, "over 300": 4}, "percent_of_heat_by_branch": {"1": 29, "2": 29, "3": 20, "4": 2, "5": 2, "6": 0, "7 to 174": 18}, "modes_that_carry_the_most_heat": [{"branch": 2, "at": "q = (1/5, 0, 1/5)", "equivalent_wavevectors": 12, "frequency_cm-1": 62, "speed_km_per_s": 5.4, "lifetime_ps": 59, "percent_of_heat": 10.3}, {"branch": 3, "at": "q = (1/5, 0, 0)", "equivalent_wavevectors": 6, "frequency_cm-1": 90, "speed_km_per_s": 10, "lifetime_ps": 22, "percent_of_heat": 8.1}, {"branch": 3, "at": "q = (1/5, 0, 1/5)", "equivalent_wavevectors": 12, "frequency_cm-1": 111, "speed_km_per_s": 9.3, "lifetime_ps": 15, "percent_of_heat": 7.7}, {"branch": 1, "at": "q = (1/5, 0, 0)", "equivalent_wavevectors": 6, "frequency_cm-1": 41, "speed_km_per_s": 4.8, "lifetime_ps": 91, "percent_of_heat": 7.4}, {"branch": 1, "at": "q = (1/5, 0, 1/5)", "equivalent_wavevectors": 12, "frequency_cm-1": 60, "speed_km_per_s": 5.3, "lifetime_ps": 39, "percent_of_heat": 6.3}, {"branch": 2, "at": "q = (1/5, 0, 0)", "equivalent_wavevectors": 6, "frequency_cm-1": 48, "speed_km_per_s": 5.5, "lifetime_ps": 51, "percent_of_heat": 5.4}, {"branch": 3, "at": "q = (0, 0, 1/5)", "equivalent_wavevectors": 2, "frequency_cm-1": 75, "speed_km_per_s": 10, "lifetime_ps": 35, "percent_of_heat": 3.9}, {"branch": 1, "at": "q = (1/5, 1/5, 1/5)", "equivalent_wavevectors": 12, "frequency_cm-1": 85, "speed_km_per_s": 5.0, "lifetime_ps": 28, "percent_of_heat": 3.3}], "heat_capacity_weighted_anharmonic_linewidth_percent_of_frequency": 1.0, "cubic_forces_at_classical_thermal_displacements_percent_of_harmonic": 12, "four_phonon_percent_of_heat_carrying_phonons_scattering": 6, "tunnelling_percent_of_conductivity": 6}, "measured": ["Measured: thermal conductivity 6.4 W/(m K) (beryl).", "Measured: thermal conductivity 4.31 W/(m K) (beryl, single crystal, in the basal plane, 318.6 K, aquamarine variety).", "Measured: thermal conductivity 5.5 W/(m K) (beryl, single crystal, along c, 311 K, natural aquamarine).", "Measured: thermal conductivity 0.0431 W/(cm K), or 4.31 W/(m K) (beryl, single crystal, in the basal plane, 318.6 K, aquamarine variety).", "Measured: thermal conductivity 0.0544 W/(cm K), or 5.44 W/(m K) (beryl, single crystal, along c, 320.4 K, aquamarine variety).", "Measured: thermal conductivity 8.37 W/(m K) (beryl, 273 K).", "Measured: thermal conductivity 0.0431 W/(cm K) (beryl, single crystal, in the basal plane, 318.6 K, aquamarine variety)."], "structure": {"cell": {"a": 9.215, "c": 9.212}, "sites": [["Be", "6f", 0.5, 0, 0.25], ["Al", "4c", "1/3", "2/3", 0.25], ["Si", "12l", 0.1157, 0.3881, 0], ["O", "12l", 0.0738, 0.7633, 0], ["O", "24m", 0.1453, 0.4991, 0.1454]], "relaxed_in": "r²SCAN", "starting_structure": "a measured one from the Crystallography Open Database"}, "ground_state": {"method": "r²SCAN", "program": "dft", "energy_above_hull_meV_per_atom": 0, "magnetic_order": "none"}, "notes_on_the_results": {"notes": ["The conductivity would be 7% higher without four-phonon scattering, and unchanged in the relaxation-time approximation.", "Our own correction for the longest sound waves, which phono3py's mesh samples poorly, gives 20% of the conductivity.", "The grains' walls are taken to scatter every phonon. The conductivity in grains includes 0.98 W/(m K) of tunnelling, which was calculated again with the walls' scattering added to the modes' widths. The values by axis within one grain include tunnelling.", "Tunnelling isn't calculated again for the mean values without four-phonon scattering and with one isotope of each element, but is held at 0.98 W/(m K).", "By the fitted force constants, the lowest optical mode at Γ is 131 cm⁻¹, with 81% of its kinetic energy on O (63% on O2 and 17% on O1) and 11% on Al; and the lowest mode of the waves that double the cell, at M, is 84 cm⁻¹, moving the atoms mostly along c, with 54% of its kinetic energy on O (39% on O2 and 15% on O1), 29% on Si and 11% on Al. A mode can be low because its atoms are heavy, so these shares needn't show which atom is held most loosely.", "A separate calculation of its harmonic spectrum, by frozen waves, found no imaginary mode at its own wavevectors."]}, "run_times": {"this_property": ["Drawing of randomly displaced supercells: 4 s on 4 vCPUs (AMD EPYC).", "r²SCAN single point, 30 runs: from 13 s (174 atoms, 2 k-points) to 54 s (290 atoms, 4 k-points) on 16 vCPUs (AMD EPYC), summing to 12 min.", "r²SCAN DFPT permittivity and Born charges with their ground state (58 atoms, 3×3×3 k-mesh, further k-points of its own for the field's response): 46 s on 16 vCPUs (AMD EPYC).", "phono3py and FourPhonon, phonon Boltzmann transport with three-phonon scattering and randomly sampled four-phonon processes, after a fit of force constants to given forces (58 atoms, 125 three-phonon q-points): 13 min on 16 vCPUs (AMD EPYC).", "Together these used 6.8 vCPU-hours."]}}